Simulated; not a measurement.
{"formula": "FeP4", "space_group": "P2_1/c", "property": "an insulator's quasiparticle gap, as photoemission measures it", "method": {"name": "G₀W₀, starting from the crystal as relaxed in r²SCAN", "program": "dft", "settings": {"start": "PBE"}, "as_run": ["G₀W₀ from PBE, by the DFT code, on the structure that r²SCAN relaxed in the DFT code, with the screening's full dependence on frequency and without spin–orbit coupling or phonons."], "by_quantity": ["band gap, least direct gap: G₀W₀ from PBE"], "in_general": "One step of many-body perturbation theory corrects a starting functional's band edges for screened exchange and correlation. Excitons, phonons and spin–orbit coupling, which usually lower absorption edges, are left out. Started from r²SCAN it averaged 0.1 eV above 24 simple solids' measured gaps, and started from HSE06 0.3, scattering by 0.2. From r²SCAN, shallow filled d levels left gaps too narrow, by 1.4 eV in CuCl and 0.5 in ZnO, probably partly because our basis is incomplete. The DFT code calculates the quasiparticle levels. Our own scripts extrapolate them in plane waves and k-points, interpolate the corrections onto the crystal's denser bands, and for heavy atoms may estimate spin–orbit coupling from its effect in r²SCAN.", "caveats": ["One step of GW depends on its start. From PBE it usually leaves gaps too narrow, most with shallow filled d levels, or where it more than doubles PBE's gap."]}, "notes": ["G₀W₀ from PBE, by the DFT code, on the structure that r²SCAN relaxed in the DFT code, with the screening's full dependence on frequency and without spin–orbit coupling or phonons."], "caution": "Some of these results are doubtful; see the notes after them.", "structure": {"cell": {"a": 4.615, "b": 13.641, "c": 6.997, "beta": 101.57}, "sites": [["Fe", "2a", 0, 0, 0], ["Fe", "4e", 0.1426, 0.1695, 0.3812], ["P", "4e", 0.0725, 0.7249, 0.8644], ["P", "4e", 0.1961, 0.5535, 0.2506], ["P", "4e", 0.2636, 0.6129, 0.6953], ["P", "4e", 0.3455, 0.1072, 0.1465], ["P", "4e", 0.3686, 0.056, 0.5706], ["P", "4e", 0.4927, 0.2195, 0.9686]], "relaxed_in": "r²SCAN", "starting_structure": "a calculated one from the Materials Project"}, "values": {"band_gap_by_G₀W₀_from_PBE_in_eV": 1.14, "least_direct_gap_by_G₀W₀_from_PBE_in_eV": 1.17, "excess_of_the_least_direct_gap_over_the_band_gap_by_G₀W₀_from_PBE_in_eV": 0.04}, "notes_on_the_results": {"notes": ["Band gap by G₀W₀: 1.14 eV, indirect, from a point near k = (0.2, 0, −0.38) to a point near k = (0.2, 0, −0.25). At their nearest, the two edges' k-points lie 0.12 Å⁻¹ apart. The least direct gap is 1.17 eV, at a point near k = (0.22, 0, −0.32). Other k-points, in another valley or along a flat band, lie so near an edge in energy that whether the gap is direct is too close to tell. Taken at face value, the valence band is 0.03 eV lower at Γ than at a point near k = (0.2, 0, −0.38), and the conduction band is 0.03 eV higher at the zone-boundary point k = (0, 0.5, 0) than at a point near k = (0.2, 0, −0.25). Here k is in the reciprocal axes of the conventional cell.", "In PBE, G₀W₀'s two edge states lie 0.89 eV apart. With bare exact exchange in place of PBE's exchange and correlation they would lie 8.6 eV apart, so screening takes back 7.4 eV. The quasiparticles' weights Z are 0.71 at the top and 0.72 at the bottom.", "Convergence: 12 k-points, with the screening and the empty bands cut off at 100 eV, give an unconverged 1.24 eV. Extrapolating the mesh, from 6 and 12 points, changes that by −0.01 eV. Extrapolating the basis, by runs with harder PAW files and cutoffs of up to 260 eV on a coarser mesh, and by a remainder that is fitted to higher cutoffs in small cells, changes it by −0.09 eV. An edge lies between the mesh's points, where the correction is interpolated. The numerical error is about ±0.10 eV, mostly from interpolating between the mesh's k-points.", "If the gap lies between d levels of Fe, it is among the least sure in GW, and two starts can differ by over 0.5 eV. "], "on_the_method": {"caveats": ["An edge lies between the mesh's points, where the correction is interpolated. The numerical error is about ±0.10 eV, mostly from interpolating between the mesh's k-points."], "uncertainty_of_the_calculation": {"band gap": "0.1 eV"}}}, "run_times": {"this_calculation": ["G₀W₀@PBE quasiparticle energies with their ground state, 3 runs (30 atoms): from 2.6 min (2 k-points, 1,088 bands, 100 eV screening cutoff) to 9.2 min (6 k-points, 1,088 bands, 100 eV screening cutoff) on 4 vCPUs (AMD EPYC), summing to 16 min.", "G₀W₀@PBE quasiparticle energies with their ground state, 2 runs (30 atoms): 8.8 min (2 k-points, 2,185 bands, 165 eV screening cutoff) and 13 min (12 k-points, 1,088 bands, 100 eV screening cutoff) on 16 vCPUs (Intel Xeon).", "G₀W₀@PBE quasiparticle energies with their ground state (30 atoms, 2 k-points, 4,216 bands, 260 eV screening cutoff): 12 min on 60 vCPUs (AMD EPYC).", "r²SCAN single point with band energies (30 atoms, 20 k-points, bands at 7 k-points): 18 s on 4 vCPUs (Intel Xeon 6975P-C).", "Together these used 19 vCPU-hours."]}}